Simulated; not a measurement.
{"formula": "HfRhPtZn", "space_group": "F-43m", "property": "orbital make-up of the electronic states", "method": {"name": "r²SCAN, with Löwdin's projections of the states", "program": "our DFT code", "known_error": "In our tests on 61 crystals, our DFT code and VASP agreed within 0.05 eV on a centre and 1 point on a share nine times in ten, but another choice of orbitals often changes a share by 10 to 60% of itself, and typically moves a centre by 0.1 eV, or by 0.3 for an early metal's d and 0.7 for a metal's p."}, "notes": ["Our DFT code projects the states on free atoms' orbitals, made orthogonal by Löwdin's method, and our own script averages over energy, so counts and shares are approximate.", "A shell's centre is the mean energy of the middle 80% of its filled states, over all its element's atoms, and its marks are the means around their 10% and 90% points. Its count includes its share of the bonds, so a formally empty shell has one too.", "In our tests against measurement (in arXiv:1505.05245 and arXiv:2007.11150), r²SCAN put the d states of Zn and Cd 1.6 to 3.2 eV too high.", "Energies are from the Fermi level, and states are counted down to −12 eV, or −17 for Hf 5d and Zn 3d. A shell may have gaps between its marks, so its centre is a mean and needn't be a level. Weight in a distant band can pull a mark far out, and the centre too.", "Densities of states are of both spins, and are converged to about 5%, except beside narrow peaks and in dips. Those at the Fermi level are averaged over about 0.1 eV, so beside a steep edge they take in its tail.", "The rest of the states lies in shells that aren't named, such as most elements' outer s, or in no orbital, as between the atoms. Most metals' empty p shells aren't projected on, so their neighbours' counts and shares take in part of that weight.", "These states are calculated without spin–orbit coupling, which would split Hf 5d and Pt 5d."], "structure": {"cell": {"a": 6.308}, "sites": [["Hf", "4a", 0, 0, 0], ["Rh", "4c", 0.25, 0.25, 0.25], ["Pt", "4d", 0.75, 0.75, 0.75], ["Zn", "4b", 0.5, 0.5, 0.5]], "relaxed_in": "r²SCAN", "starting_structure": "a calculated one from the Alexandria database"}, "values": {"filled_shells": {"Hf 5d": {"electrons_per_atom": 3.0, "centre_eV": -3.61, "lower_mark_eV": -6.5, "upper_mark_eV": -0.8}, "Rh 4d": {"electrons_per_atom": 8.5, "centre_eV": -2.83, "lower_mark_eV": -5.0, "upper_mark_eV": -1.4}, "Pt 5d": {"electrons_per_atom": 9.0, "centre_eV": -4.28, "lower_mark_eV": -5.9, "upper_mark_eV": -2.4}, "Zn 3d": {"electrons_per_atom": 10.0, "centre_eV": -7.54, "lower_mark_eV": -7.7, "upper_mark_eV": -6.8}}, "states_at_the_fermi_level_per_eV_per_atom": 0.66, "mean_states_per_eV_per_atom_in_ranges_from_the_fermi_level": {"−1.5 to 0 eV": 0.35, "−0.3 to 0 eV": 0.73, "0 to 0.3 eV": 0.58, "0 to 1.5 eV": 0.51}, "shares_at_the_fermi_level_percent": {"Rh 4d": 35, "Hf 5d": 21, "Pt 5d": 16, "the rest": 28}, "states_at_the_fermi_level_per_eV_per_atom_of_its_element": {"Hf 5d": 0.57, "Rh 4d": 0.92, "Pt 5d": 0.41, "Zn 3d": 0.008}}, "ground_state": {"method": "r²SCAN", "program": "our DFT code", "energy_above_hull_meV_per_atom": 66, "magnetic_order": "none"}, "notes_on_the_results": {"notes": ["Within 1.5 eV of the Fermi level the density of states, per eV and atom and averaged over about 0.1 eV, is highest (0.79) at −0.15 eV. It stays above half of that from −0.33 to +1.48 eV. Within 1.5 eV of the Fermi level it is lowest (0.092) at −0.60 eV."]}, "run_times": {"this_property": ["Our DFT code, r²SCAN single point with density of states (4 atoms, 10×10×10 k-mesh, 18×18×18 k-mesh for the density of states): 31 s on 4 vCPUs (Intel Xeon)."]}}